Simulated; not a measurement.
{"formula": "Mg8Au6Al", "space_group": "R-3", "property": "plasma frequency and Fermi velocity", "method": {"name": "r²SCAN", "program": "The DFT code and BoltzTraP2 26.3.1", "known_error": "In our tests on 28 metals, its plasma frequencies missed the measured ones by 13% in the median and were mostly too high, most of all in the magnets Fe and FeSn, at 1.7 and 2.6 times the measured."}, "notes": ["BoltzTraP2 interpolated the bands from 7790 irreducible k-points. The sums over the Fermi surface are at 300 K, without spin–orbit coupling. The plasma frequency is Drude's, unscreened. All electrons are taken to have one mean free path λ, which isn't calculated. Correlations that make electrons heavier are left out."], "values": {"plasma_frequency_eV": 4.81, "rms_fermi_velocity_1e5_m_per_s": 7.13, "resistivity_times_mean_free_path_1e-16_ohm_m2": 16.6, "lowest_plasma_frequency_eV": 4.11, "highest_plasma_frequency_eV": 5.12, "resistivity_times_mean_free_path_along_best_axis_1e-16_ohm_m2": 15.4, "resistivity_times_mean_free_path_along_worst_axis_1e-16_ohm_m2": 20.0}, "structure": {"cell": {"a": 7.751, "c": 16.929}, "sites": [["Mg", "6c", 0, 0, 0.334], ["Mg", "18f", 0.0018, 0.3409, 0.8838], ["Au", "18f", 0.0004, 0.3241, 0.0541], ["Al", "3a", 0, 0, 0]], "relaxed_in": "r²SCAN", "starting_structure": "a calculated one from the Alexandria database"}, "ground_state": {"method": "r²SCAN", "program": "dft", "energy_above_hull_meV_per_atom": 13, "magnetic_order": "none"}, "notes_on_the_results": {"notes": ["The plasma frequency is 5.12 eV in the ab plane and 4.11 along c, with a root mean square of 4.81. On their own k-mesh, these sums have 0.34 states per eV and atom at the Fermi level.", "The resistivity times λ is 15.4 × 10⁻¹⁶ Ω m² in the ab plane and 20.0 along c, with a harmonic mean of 16.6."]}, "run_times": {"this_property": ["r²SCAN single point with band energies, 19 runs (15 atoms, 162 k-points): from 11 s (bands at 56 k-points) to 60 s (bands at 1,113 k-points) on 16 vCPUs (AMD EPYC), summing to 13 min.", "BoltzTraP2, band interpolation and Boltzmann transport, 5 runs (15 atoms, 5 bands): from 7 s (56 irreducible k-points) to 39 s (2,613 irreducible k-points) on 4 vCPUs, summing to 72 s.", "BoltzTraP2, band interpolation and Boltzmann transport (15 atoms, 5 bands, 7,790 irreducible k-points): 2.6 min on 32 vCPUs (Intel Xeon).", "Together these used 4.9 vCPU-hours."]}}